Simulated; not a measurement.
{"formula": "InNbO4", "space_group": "P2/c", "property": "relaxed structure and ground state", "method": {"name": "r²SCAN", "program": "dft", "in_general": "The crystal is relaxed with density functional theory in a plane-wave PAW code, using r²SCAN, a meta-GGA functional, with spin. DFT starts from a learned potential's guess (PET-MAD or PET-OMat) where that lies near the starting structure, and from the starting structure too where the guess goes far. A few collinear magnetic orders are tried wherever a moment survives, and the relaxation keeps the starting symmetry unless such an order lowers it. All this is at 0 K, for perfectly ordered crystals, without zero-point energy, spin–orbit coupling, a Hubbard U or long-range dispersion forces."}, "structure": {"cell": {"a": 4.858, "b": 5.798, "c": 5.153, "beta": 91.02}, "sites": [["In", "2e", 0, 0.1811, 0.25], ["Nb", "2f", 0.5, 0.6782, 0.25], ["O", "4g", 0.2403, 0.1188, 0.5985], ["O", "4g", 0.2851, 0.3974, 0.0615]], "relaxed_in": "r²SCAN", "starting_structure": "a measured one from the Crystallography Open Database", "before_relaxation": {"space_group": "P2/c", "cell": {"a": 4.835, "b": 5.771, "c": 5.144, "beta": 91.13}, "sites": [["In", "2e", 0, 0.1825, 0.25], ["Nb", "2f", 0.5, 0.6779, 0.25], ["O", "4g", 0.24, 0.118, 0.599], ["O", "4g", 0.283, 0.398, 0.062]]}}, "values": {"volume_Å3_per_atom": 12.09, "density_g_per_cm3": 6.22, "formation_energy_eV_per_atom": -2.51, "cohesive_energy_eV_per_atom": 5.88, "band_gap_eV": 3.77, "least_direct_gap_eV": 3.88, "magnetic_order": "none"}, "measured": ["Measured at an unlisted temperature: a = 4.835 Å, b = 5.771 Å, c = 5.144 Å and β = 91.13° (Brixner and Chen, Materials Research Bulletin 15, 607, 1980; COD 1524100). The relaxed volume is 1.1% larger. In the measured cell, the relaxed fractional coordinates put every atom within 0.02 Å of its measured place."], "notes_on_the_results": {"notes": ["Relaxed InNbO₄: space group P2/c, 12 atoms in the primitive cell, 12.09 Å³ per atom, 6.22 g/cm³", "Neighbours: In has 6 O (2 at 2.12, 2 at 2.16 and 2 at 2.24 Å) [InO₆ octahedron, angles 78 to 107°]. Nb has 6 O (2 at 1.88, 2 at 1.98 and 2 at 2.16 Å) [NbO₆ octahedron, uneven bonds, angles 74 to 103°]. O1 has 1 Nb at 1.88 Å and 2 In at 2.16 and 2.24 Å. O2 has 2 Nb at 1.98 and 2.16 Å and 1 In at 2.12 Å. The shortest Nb–Nb distance is 3.30 Å, In–In 3.32 Å and In–Nb 3.60 Å.", "Formation energy: −2.510 eV per atom, from tetragonal In (space group I4/mmm), bcc Nb (space group Im-3m) and O₂ molecules.", "Magnetism: no moments survive from a start with parallel spins.", "Band gap (r²SCAN): 3.77 eV, indirect, from a point near k = (0.31, 0, −0.26) to a point near k = (0.16, 0, 0.49). The least direct gap is 3.88 eV, at the zone-boundary point k = (0, 0.5, 0). Here k is in the reciprocal axes of the conventional cell."]}, "run_times": {"this_calculation": ["r²SCAN single point, 2 runs (12 atoms): 7 s (256 k-points) and 11 s (72 k-points, spin-polarised) on 4 vCPUs (AMD EPYC 9R45).", "r²SCAN relaxation (12 atoms, 72 k-points, 7 steps): 9 s on 4 vCPUs (Intel Xeon 6975P-C).", "r²SCAN single point with band energies (12 atoms, 72 k-points, bands at 149 k-points): 5 s on 16 vCPUs (AMD EPYC).", "r²SCAN single point with band energies, 2 runs (12 atoms, 72 k-points): 7 s (bands at 20 k-points) and 8 s (bands at 60 k-points) on 4 vCPUs (Intel Xeon 6975P-C).", "Together these used 4.1 vCPU-minutes."]}}